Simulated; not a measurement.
{"material": "amorphous SiO₂/largely crystalline HfO₂ with an oxide layer of 75% Ce and 25% Al", "family": "dipole layers between amorphous silica and largely crystalline hafnia", "design": {"dopant": "Al", "codopant": "Ce", "share": 75}, "added_cations_1e14_per_cm2": {"Al": 1.81, "Ce": 5.44}, "method": "Learned potentials made this structure. NEP89 quenched the two films, and PET-MAD relaxed them, and then, with every mass set to 25 u, melted the middle of the stack at 5000 K, held it at 3200 K for 4.5 ps, cooled it to 1400 K in 9 ps and then to 100 K, and relaxed it. r²SCAN at 500 eV (PAW, Γ point, dipole correction) then relaxed it for up to 12 steps, towards 0.12 eV/Å. Atoms tagged 0 stayed where the potentials put them, and those tagged 2 moved as one body. The undoped stacks' and crystalline oxides' values were calculated beforehand in the DFT code, with the same PAW files. A threshold shift is the vacuum step of a blank, which is the same stack with a layer of HfO₂, less this stack's.", "check_against_measurements": "This method missed its check: for six elements, differences between mean shifts were 0.32 V off, where 0.25 was allowed and predicting no change gives 0.44. That supports a large change's direction, and not its size. The other quantities are unchecked. Measured with Al alone, in other stacks: +40 mV for each 10¹⁴/cm² (Suarez-Segovia et al., IEEE Electron Device Letters), and +0.12 V for 0.56 nm of its oxide (Zheng et al., IEEE Transactions on Electron Devices, 2022). No measured shift was compared for Ce.", "limits": "There is no silicon channel, gate metal or fixed charge, and the layer was put at the interface by hand. The potentials have no explicit long-range electrostatics. PET-MAD's energies favour large dipoles more than r²SCAN's do, so it probably exaggerates differences between layers. The slab's free faces can set its gap. The melt's height is fixed by an assumed volume for each oxide, which the added thickness mostly repeats.", "note": "This is one small glass. Its step scatters from glass to glass by 0.6 to 1.2 V, depending on the layer, so only the mean of many is a prediction. A state's shares are as the DFT code divides it among the atoms, and another division would give other shares.", "zero_of_the_shifts": "The blank only adds HfO₂ to HfO₂, which should shift nothing, yet its vacuum step lies 0.26 ± 0.05 V from that of the stack with no layer, for an unknown cause. So the zero of these shifts is unsure by about that much, and those from the blank were mostly more negative than the measured ones.", "threshold_shift_of_all_cells_V": {"mean": -0.369, "standard_error": 0.062, "cells": 121, "mean_from_the_stack_with_no_layer": -0.102}, "r2SCAN": {"vacuum_step_hafnia_less_silica_eV": -0.722, "slab_gap_eV": 1.073, "highest_filled_state_shares": {"O": 0.95, "Si": 0.0, "Hf": 0.04, "Ce": 0.0, "Al": 0.0}, "lowest_empty_state_shares": {"O": 0.04, "Si": 0.0, "Hf": 0.0, "Ce": 0.96, "Al": 0.0}, "threshold_shift_V": -1.139, "largest_force_left_eV_per_angstrom": 0.427, "dopants": {"Al": {"effective_coordination_number": 4.0, "oxygen_bond_angstrom": 1.786, "share_of_its_oxygens_on_Si": 0.25, "share_of_its_oxygens_on_Hf": 0.62}, "Ce": {"effective_coordination_number": 4.6, "oxygen_bond_angstrom": 2.205, "share_of_its_oxygens_on_Si": 0.33, "share_of_its_oxygens_on_Hf": 0.67}}, "Si_O_Si_bridges": 42, "oxygens_on_one_Si": 12, "O_O_bonds": 0}, "structure_from_the_learned_potentials": {"cell_angstrom": [10.5, 10.5, 29.0], "elements": "O O O O Si O Si O O O O O Si O O Si Si Si O Si Si O O O Si O Si O O Si O O O Si O O O O O Si Si O O Si O O O O O Si Si O O O O O O Si Si O Si O O O Si Si O O Si O O Si O Hf Hf O O O O O O O O O O O O Hf O O Hf Hf O O O Hf Hf O O Hf O Hf Hf O Hf Hf Hf Hf O O Hf O Hf O O O O O O O O O O Hf O O O O Hf Hf Hf Hf O O O O Hf O Hf O O Hf O O Ce O O O O Al Ce O O Ce O Ce Ce O O O O Ce O Al O O O", "tags": "01001111001000010100011011110001001000001110110010001011111100011010110121211222221112211222122211121112112111222212111121112122211212222221211111111111111111111111111", "positions_angstrom": [[7.958, 3.794, 7.641], [6.158, 8.57, 10.011], [5.118, 6.359, 5.341], [9.864, 5.05, 6.09], [2.976, 9.572, 9.695], [0.685, 3.165, 9.733], [3.751, 5.01, 10.372], [6.273, 10.481, 13.556], [9.252, 0.925, 7.793], [0.346, 1.408, 5.66], [0.142, 4.67, 11.837], [6.62, 9.999, 7.655], [1.799, 3.466, 8.604], [5.679, 4.941, 7.43], [5.818, 0.955, 5.482], [0.852, 6.134, 11.407], [1.825, 1.175, 6.337], [6.265, 7.066, 10.618], [1.164, 7.209, 6.548], [4.845, 2.131, 6.033], [5.746, 4.946, 5.797], [6.424, 3.603, 9.753], [4.435, 3.923, 11.414], [1.703, 10.051, 6.343], [0.403, 3.135, 11.307], [6.087, 7.402, 12.202], [1.096, 7.167, 14.347], [0.344, 5.92, 15.076], [5.318, 7.782, 7.671], [0.31, 5.913, 7.122], [3.46, 8.271, 5.996], [1.758, 2.494, 11.969], [8.858, 8.914, 8.822], [5.643, 9.071, 8.604], [3.358, 8.758, 11.069], [2.117, 8.838, 8.422], [7.311, 4.863, 5.333], [4.976, 3.59, 5.281], [1.847, 2.175, 7.625], [2.095, 8.552, 6.823], [9.166, 7.362, 9.402], [8.89, 10.239, 12.553], [7.958, 0.672, 10.163], [9.296, 1.217, 6.163], [2.505, 0.759, 19.61], [3.247, 3.996, 9.175], [4.357, 10.012, 8.922], [9.771, 6.56, 8.148], [7.783, 6.7, 10.033], [6.4, 3.652, 8.114], [5.002, 7.804, 6.071], [8.697, 2.614, 5.587], [10.372, 7.05, 10.483], [8.28, 0.032, 5.614], [10.243, 0.138, 10.214], [7.999, 2.074, 14.235], [4.987, 6.092, 10.145], [9.034, 0.004, 9.093], [6.563, 1.594, 13.614], [2.696, 7.249, 14.582], [6.719, 10.214, 6.018], [3.318, 1.574, 5.759], [5.481, 2.404, 7.543], [1.299, 0.09, 12.94], [9.161, 0.715, 11.324], [8.514, 4.124, 6.145], [2.309, 0.443, 10.322], [6.064, 8.851, 5.393], [6.093, 3.641, 11.362], [9.661, 3.504, 15.841], [1.253, 4.799, 7.855], [2.24, 0.884, 11.903], [6.348, 2.409, 21.895], [9.061, 1.48, 15.972], [7.812, 2.406, 23.288], [4.79, 9.486, 17.939], [10.267, 4.038, 20.13], [1.094, 5.909, 21.898], [1.095, 9.413, 21.895], [1.097, 2.412, 21.905], [9.07, 9.422, 21.697], [3.859, 7.663, 23.654], [5.023, 0.544, 20.058], [10.4, 5.957, 18.044], [9.616, 2.247, 11.725], [6.665, 4.154, 23.717], [3.822, 9.423, 21.699], [6.087, 6.051, 13.832], [3.896, 3.914, 16.112], [3.857, 4.161, 23.665], [5.235, 7.657, 22.189], [7.817, 5.906, 23.287], [1.934, 2.425, 17.85], [1.42, 7.662, 23.707], [9.073, 2.41, 21.706], [5.229, 0.659, 22.187], [5.771, 3.28, 16.351], [9.729, 1.795, 17.868], [4.323, 5.2, 13.72], [10.479, 0.662, 22.19], [4.845, 4.214, 20.088], [6.186, 0.574, 18.388], [3.55, 9.502, 19.577], [6.67, 7.657, 23.713], [3.946, 5.981, 19.506], [0.953, 0.612, 18.183], [7.817, 9.41, 23.284], [3.49, 2.658, 19.391], [5.136, 6.658, 17.908], [7.739, 0.805, 19.653], [2.567, 5.909, 23.284], [6.344, 9.408, 21.899], [2.566, 2.41, 23.292], [9.104, 4.161, 23.661], [10.167, 9.306, 18.09], [1.413, 0.659, 23.716], [4.905, 2.279, 18.036], [5.097, 7.827, 20.112], [2.547, 7.593, 19.726], [2.338, 6.649, 17.189], [9.104, 0.658, 23.662], [7.141, 1.762, 16.918], [7.783, 7.254, 19.43], [9.078, 5.681, 19.532], [6.662, 0.659, 23.713], [7.208, 9.283, 18.274], [3.855, 0.662, 23.661], [1.416, 4.163, 23.719], [10.482, 7.662, 22.185], [8.96, 2.484, 19.592], [8.837, 9.352, 19.555], [10.481, 4.158, 22.193], [8.375, 10.069, 15.625], [9.072, 5.912, 21.701], [9.109, 7.663, 23.654], [3.824, 5.907, 21.701], [2.566, 9.414, 23.282], [3.822, 2.414, 21.707], [5.229, 4.155, 22.192], [3.096, 9.783, 14.894], [6.346, 5.905, 21.902], [0.972, 7.68, 18.417], [2.664, 4.542, 18.911], [10.239, 7.684, 20.09], [9.064, 4.708, 14.382], [8.167, 6.662, 14.023], [10.315, 0.601, 20.02], [1.657, 3.553, 14.792], [3.726, 0.89, 12.566], [1.308, 10.126, 14.667], [3.79, 8.024, 16.317], [5.486, 7.862, 14.72], [2.174, 9.366, 17.864], [4.295, 9.257, 13.062], [6.352, 2.223, 12.115], [8.081, 8.949, 14.058], [1.6, 4.384, 16.858], [0.505, 0.652, 15.888], [7.935, 4.102, 19.042], [0.385, 8.588, 14.718], [6.798, 4.734, 15.348], [3.418, 3.37, 13.896], [5.423, 2.269, 14.63], [6.248, 7.825, 18.737], [6.816, 4.778, 12.261], [0.946, 6.97, 12.742], [2.354, 5.731, 10.859]]}, "structure_after_r2SCAN": {"cell_angstrom": [10.5, 10.5, 29.0], "elements": "O O O O Si O Si O O O O O Si O O Si Si Si O Si Si O O O Si O Si O O Si O O O Si O O O O O Si Si O O Si O O O O O Si Si O O O O O O Si Si O Si O O O Si Si O O Si O O Si O Hf Hf O O O O O O O O O O O O Hf O O Hf Hf O O O Hf Hf O O Hf O Hf Hf O Hf Hf Hf Hf O O Hf O Hf O O O O O O O O O O Hf O O O O Hf Hf Hf Hf O O O O Hf O Hf O O Hf O O Ce O O O O Al Ce O O Ce O Ce Ce O O O O Ce O Al O O O", "tags": "01001111001000010100011011110001001000001110110010001011111100011010110121211222221112211222122211121112112111222212111121112122211212222221211111111111111111111111111", "positions_angstrom": [[7.958, 3.794, 7.641], [6.16, 8.572, 10.012], [5.118, 6.359, 5.341], [9.864, 5.05, 6.09], [2.964, 9.583, 9.66], [0.678, 3.136, 9.705], [3.747, 4.991, 10.289], [6.224, 10.391, 13.424], [9.252, 0.925, 7.793], [0.346, 1.408, 5.66], [0.145, 4.673, 11.748], [6.62, 9.999, 7.655], [1.799, 3.466, 8.604], [5.679, 4.941, 7.43], [5.818, 0.955, 5.482], [0.864, 6.114, 11.284], [1.825, 1.175, 6.337], [6.244, 7.031, 10.528], [1.164, 7.209, 6.548], [4.845, 2.131, 6.033], [5.746, 4.946, 5.797], [6.419, 3.583, 9.739], [4.401, 3.943, 11.376], [1.703, 10.051, 6.343], [0.433, 3.129, 11.279], [6.071, 7.306, 12.114], [0.794, 6.939, 14.19], [-0.084, 5.703, 14.718], [5.318, 7.782, 7.671], [0.31, 5.913, 7.122], [3.46, 8.271, 5.996], [1.783, 2.503, 11.944], [8.858, 8.914, 8.822], [5.643, 9.071, 8.604], [3.326, 8.723, 10.994], [2.117, 8.838, 8.422], [7.311, 4.863, 5.333], [4.976, 3.59, 5.281], [1.847, 2.175, 7.625], [2.095, 8.552, 6.823], [9.142, 7.362, 9.375], [8.921, 10.223, 12.522], [7.98, 0.674, 10.171], [9.296, 1.217, 6.163], [2.276, 0.294, 19.278], [3.275, 3.945, 9.115], [4.357, 10.012, 8.922], [9.771, 6.56, 8.148], [7.755, 6.669, 9.954], [6.4, 3.652, 8.114], [5.002, 7.804, 6.071], [8.697, 2.614, 5.587], [10.316, 7.069, 10.488], [8.28, 0.032, 5.614], [10.272, 0.149, 10.184], [7.97, 1.948, 14.009], [4.975, 6.073, 10.041], [9.043, 0.006, 9.091], [6.476, 1.505, 13.528], [2.238, 6.774, 14.879], [6.719, 10.214, 6.018], [3.318, 1.574, 5.759], [5.481, 2.404, 7.543], [1.178, 0.08, 12.751], [9.204, 0.714, 11.315], [8.514, 4.124, 6.145], [2.343, 0.472, 10.271], [6.064, 8.851, 5.393], [6.021, 3.571, 11.321], [9.564, 3.278, 15.584], [1.253, 4.799, 7.855], [2.229, 0.889, 11.851], [6.117, 2.01, 21.443], [9.009, 1.267, 15.698], [7.582, 2.007, 22.836], [4.628, 9.096, 17.535], [9.915, 3.652, 19.647], [0.864, 5.51, 21.446], [0.864, 9.014, 21.443], [0.866, 2.013, 21.453], [8.84, 9.023, 21.245], [3.628, 7.264, 23.202], [4.815, 0.165, 19.614], [10.17, 5.604, 17.638], [9.636, 2.262, 11.721], [6.434, 3.755, 23.265], [3.591, 9.024, 21.247], [6.015, 5.969, 13.746], [4.064, 3.806, 16.088], [3.626, 3.762, 23.213], [5.004, 7.258, 21.736], [7.586, 5.507, 22.835], [1.964, 1.934, 17.456], [1.189, 7.262, 23.255], [8.842, 2.011, 21.254], [4.998, 0.26, 21.735], [5.918, 3.21, 16.49], [9.78, 1.628, 17.552], [4.221, 5.242, 13.663], [10.248, 0.263, 21.738], [4.679, 3.846, 19.567], [6.02, 0.17, 17.972], [3.362, 9.087, 19.195], [6.439, 7.258, 23.261], [3.611, 5.569, 19.041], [0.811, 0.202, 17.835], [7.586, 9.012, 22.832], [3.364, 2.188, 19.047], [5.024, 6.264, 17.45], [7.53, 0.382, 19.264], [2.336, 5.51, 22.832], [6.113, 9.009, 21.446], [2.335, 2.011, 22.84], [8.874, 3.762, 23.209], [10.031, 8.922, 17.69], [1.182, 0.26, 23.264], [4.836, 1.864, 17.681], [4.848, 7.411, 19.644], [2.289, 7.281, 19.493], [2.333, 6.008, 17.338], [8.873, 0.259, 23.21], [7.19, 1.516, 16.754], [7.539, 6.856, 19.061], [8.791, 5.311, 19.085], [6.431, 0.26, 23.261], [7.045, 8.868, 17.851], [3.624, 0.263, 23.209], [1.186, 3.764, 23.267], [10.251, 7.263, 21.733], [8.637, 2.109, 19.125], [8.658, 8.976, 19.13], [10.25, 3.759, 21.741], [8.265, 9.888, 15.449], [8.841, 5.513, 21.249], [8.878, 7.264, 23.202], [3.594, 5.508, 21.249], [2.335, 9.015, 22.83], [3.591, 2.015, 21.254], [4.998, 3.756, 21.74], [2.902, 9.337, 14.519], [6.115, 5.506, 21.45], [0.816, 7.278, 18.108], [2.294, 3.961, 18.886], [9.992, 7.269, 19.649], [8.826, 4.425, 14.08], [8.052, 6.579, 13.864], [10.061, 0.193, 19.575], [1.647, 3.453, 14.816], [3.675, 0.824, 12.584], [1.169, 9.866, 14.359], [3.684, 7.599, 16.096], [5.367, 7.768, 14.548], [2.037, 8.888, 17.455], [4.356, 9.21, 12.903], [6.194, 2.137, 12.045], [8.079, 8.759, 13.87], [1.202, 3.919, 16.871], [0.418, 0.368, 15.61], [7.612, 3.752, 18.382], [0.111, 8.401, 14.43], [6.809, 4.604, 15.169], [3.496, 3.306, 14.049], [5.485, 2.178, 14.655], [6.058, 7.434, 18.331], [6.81, 4.649, 12.244], [1.137, 6.928, 12.606], [2.329, 5.722, 10.667]]}, "run_times": ["melt and quench of 2 cells with the learned potential PET-MAD, 64 runs (167 atoms): 2,063 to 5,557 s each on 4 vCPUs (AMD EPYC, Intel Xeon).", "r²SCAN relaxation, 128 runs (167 atoms): 404 to 10,695 s each on 16 vCPUs (AMD EPYC, Intel Xeon).", "HSE06 single point, 3 runs (167 atoms): 471 to 1,102 s each on 16 vCPUs (AMD EPYC, Intel Xeon)."]}